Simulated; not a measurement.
{"formula": "Ba3Ga2Ge4O14", "space_group": "P321", "property": "elastic stiffness", "method": {"name": "r²SCAN, from the stresses under strains of about 1% with the atoms relaxed, at 0 K", "program": "dft", "known_error": "In our tests of r²SCAN on semiconductors and insulators without moments, the bulk modulus was typically 6% from the measured one (167 crystals), and the shear modulus 4%, mostly too high (57)."}, "notes": ["The constants are the independent ones, in Voigt's notation, with x along a and y in the plane of a and b.", "The first three moduli are a polycrystal's, as Hill's means of Reuss's and Voigt's bounds, and they give the sound speeds and the Debye temperature. The hydrostatic bulk modulus is a single crystal's, in the limit of zero pressure. The minimum conductivity is Cahill's estimate of what vibrations alone would carry in the same solid fully disordered, at high temperature, and isn't the crystal's.", "An elastically stable crystal can still have unstable vibrations.", "The remaining notes are on the crystal's structure and ground state.", "The gap in r²SCAN is typically 20 to 30% too narrow, by our tests."], "structure": {"cell": {"a": 8.617, "c": 5.009}, "sites": [["Ba", "3e", 0.4278, 0, 0], ["Ga", "2d", "1/3", "2/3", 0.5015], ["Ge", "1a", 0, 0, 0], ["Ge", "3f", 0.7559, 0, 0.5], ["O", "2d", "1/3", "2/3", 0.8537], ["O", "6g", 0.0975, 0.2042, 0.7706], ["O", "6g", 0.1649, 0.7177, 0.3532]], "relaxed_in": "r²SCAN", "starting_structure": "a calculated one from the Open Quantum Materials Database"}, "values": {"bulk_modulus_GPa": 111, "shear_modulus_GPa": 52.7, "young_modulus_GPa": 137, "poisson_ratio": 0.29, "elastically_stable": true, "elastic_constants_GPa": {"C11": 175, "C12": 78.9, "C13": 78.2, "C33": 177, "C44": 62.3, "C14": -11.0}, "density_g_per_cm3": 5.5, "hydrostatic_bulk_modulus_GPa": 111, "bulk_modulus_bounds_GPa": [111, 111], "shear_modulus_bounds_GPa": [51.5, 54.0], "universal_anisotropy_index": 0.24, "bulk_over_shear_modulus": 2.1, "young_moduli_along_x_y_z_GPa": [123, 123, 129], "linear_compressibilities_along_x_y_z_per_TPa": [3.02, 3.02, 2.98], "longitudinal_sound_speed_km_per_s": 5.74, "transverse_sound_speed_km_per_s": 3.1, "mean_sound_speed_km_per_s": 3.46, "debye_temperature_K": 427, "minimum_lattice_thermal_conductivity_W_per_m_K": 1.1}, "ground_state": {"method": "r²SCAN", "program": "dft", "energy_above_hull_meV_per_atom": 14, "magnetic_order": "none"}, "run_times": {"this_property": ["r²SCAN relaxation in a fixed cell for the elastic constants, 5 runs (23 atoms, 72 k-points): from 13 s (2 steps) to 36 s (6 steps) on 16 vCPUs (AMD EPYC), summing to 2.1 min."]}}